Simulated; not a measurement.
{"formula": "Sr2Ga5Al3", "space_group": "P-4m2", "property": "optical response and colour of a metal", "method": {"name": "r²SCAN", "program": "dft", "known_error": "In our tests on 21 metals, its reflectance near 633 nm missed the measured one by 4 percentage points in the median, but by 19 to 28 in copper, TiN and AuAl₂, and in an earlier test by 38 in VN."}, "notes": ["The spectrum is that of independent particles, without local fields or spin–orbit coupling. The free electrons' damping isn't calculated, but taken as 0.1 eV. The transitions between bands are smeared by 0.1 eV, and their lifetimes, which would smooth peaks and dips, are left out.", "A reflectance is a flat surface's at normal incidence, and the colour is that of its mirror reflection in daylight. They and ε are means over polarisations. The film is free-standing and has that mean ε, and the sunlight is AM1.5G. The sphere is far smaller than the wavelength, and a value for a range is a mean over photon energy.", "The lowest plasmon is taken as the first energy at which ε₁ rises through zero with an ε₂ under 2, or under 5 if that zero is sharp. The strongest peak of energy loss can lie far higher. Over 8 eV ε₁ often grazes zero, so the plasmon can be many eV wide, and another zero could have counted. Its energy hasn't been tested against measurement."], "values": {"unscreened_plasma_energy_of_free_electrons_eV": 4.47, "least_unscreened_plasma_energy_over_polarisations_eV": 2.17, "polarisation_of_plasmon_and_onset": "across c", "lowest_plasmon_eV": 12.9, "interband_onset_eV": null, "reflectance_percent": {"450 nm": 63, "550 nm": 60, "633 nm": 58, "650 nm": 57}, "permittivity_at_633_nm": {"ε1": 5.2, "ε2": 29}, "interband_ε2": {"0.5 eV": 29, "0.75 eV": 28, "1 eV": 19, "1.25 eV": 19, "1.5 eV": 22, "2 eV": 29, "3 eV": 22, "5 eV": 4.3}, "colour_CIELAB": {"L*": 82, "a*": 0, "b*": -3, "C*": 3}, "sunlight_absorbed_by_an_opaque_piece_percent": 39, "daylight_through_a_10_nm_film_percent": 14, "width_of_hyperbolic_range_eV": 0.21, "absorption_of_a_small_sphere_in_water_um2_per_um3": {"400 to 700 nm": 9.5, "700 to 1350 nm": 4.6}, "mean_interband_ε2_from_800_to_2500_nm": 22}, "structure": {"cell": {"a": 4.445, "c": 10.841}, "sites": [["Sr", "2g", 0, 0.5, 0.244], ["Ga", "1a", 0, 0, 0], ["Ga", "1b", 0.5, 0.5, 0], ["Ga", "1c", 0.5, 0.5, 0.5], ["Ga", "2g", 0, 0.5, 0.8697], ["Al", "1d", 0, 0, 0.5], ["Al", "2g", 0, 0.5, 0.6347]], "relaxed_in": "r²SCAN", "starting_structure": "a calculated one from the Alexandria database"}, "ground_state": {"method": "r²SCAN", "program": "dft", "energy_above_hull_meV_per_atom": 48, "magnetic_order": "none"}, "notes_on_the_results": {"notes": ["The free electrons' plasma energy is 4.47 eV (5.3 across c and 2.2 along c). The plasmon is given for light polarised across c, where the crystal conducts best. That polarisation's ε₁ first rises through zero at 1.46 eV, but with an ε₂ of 19 that is too damped to count as a plasmon. The lowest zero that is sharp, or has little loss, is the plasmon at 12.90 eV.", "Up to 8 eV, the mean ε₂ of the transitions between bands has a local peak of 30 at 2.1 eV. For light polarised across c, the ε₂ of the transitions between bands is already over 1 at 0.3 eV, the lowest energy that is looked at, so no onset is given. A clear window, in which it stays under 1 just above the plasmon, is looked for only where the plasmon lies under 5 eV.", "The absorption of a small sphere of it in water has no strong, clear peak between 0.5 and 5 eV, but rises to 87 μm² per μm³ by 5 eV. The sphere's plasmon needs ε₁ near −3.5 and a small ε₂.", "From 0.76 eV to 0.97 eV the crystal is hyperbolic: ε₁ is negative for one polarisation and positive for another, and in both larger in size than ε₂. The loss matters least at 0.81 eV, where ε is −44 + 37i across c and 16 + 13i along c. Its lower end is set by the positive ε₁, and just beyond it ε is 14 + 14i along c. Its upper end is set by the negative ε₁, and just beyond it ε is −26 + 27i across c.", "The remaining notes are on the crystal's structure and ground state.", "Another structure of this formula, one from Alexandria in space group Ibam, lies 22 meV per atom below the crystal."]}, "run_times": {"this_property": ["r²SCAN single point with independent-particle optics (10 atoms, 294 k-points, 147-point k-mesh for the optics, 119 bands, k·p interpolation between the k-points): 54 s on 4 vCPUs (AMD EPYC)."]}}